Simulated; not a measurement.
{"formula": "C19H3Cl9N2S2", "space_group": "P-1", "property": "Bader charges", "method": {"name": "r²SCAN+rVV10, with Bader's analysis of the density", "program": "our DFT code", "known_error": "In our tests on over 100 crystals, our DFT code's and VASP's mean charges of an element differed by 0.01 e in the median, and by about 0.3 e at most, in perchlorates, where our DFT code's match a calculation with all the electrons."}, "notes": ["Sites are numbered by element in the order of the structure's list, and are given only where an element's atoms differ by 0.05 e or more.", "A Bader charge is not an oxidation state: in a salt it's usually smaller, and in an alloy it also counts how the atoms share the space.", "Our own script averages the atoms' charges, and gives any maximum of the density on a bond between two like atoms of a non-metal or metalloid to those atoms."], "caution": "The crystal's structure or ground state is in some doubt; see the notes after the results.", "structure": {"cell": {"a": 8.229, "b": 11.132, "c": 11.815, "alpha": 87.88, "beta": 78.17, "gamma": 84.91}, "sites": [["C", "2i", 0.0078, 0.0352, 0.1564], ["C", "2i", 0.1193, 0.8866, 0.8903], ["C", "2i", 0.2069, 0.4581, 0.5375], ["C", "2i", 0.2215, 0.6888, 0.5125], ["C", "2i", 0.2388, 0.4443, 0.976], ["C", "2i", 0.2448, 0.9319, 0.215], ["C", "2i", 0.27, 0.3456, 0.4922], ["C", "2i", 0.2652, 0.566, 0.4803], ["C", "2i", 0.2859, 0.7822, 0.4401], ["C", "2i", 0.2924, 0.5586, 0.9836], ["C", "2i", 0.3063, 0.3724, 0.88], ["C", "2i", 0.3808, 0.5487, 0.3753], ["C", "2i", 0.3853, 0.333, 0.3849], ["C", "2i", 0.398, 0.7609, 0.3322], ["C", "2i", 0.4056, 0.6064, 0.891], ["C", "2i", 0.4306, 0.4358, 0.321], ["C", "2i", 0.431, 0.415, 0.7938], ["C", "2i", 0.4571, 0.6427, 0.3052], ["C", "2i", 0.4636, 0.539, 0.7914], ["H", "2i", 0.0716, 0.8553, 0.9785], ["H", "2i", 0.1617, 0.8072, 0.8372], ["H", "2i", 0.2262, 0.9382, 0.8889], ["N", "2i", 0.0219, 0.0677, 0.7908], ["N", "2i", 0.1124, 0.8723, 0.2419], ["S", "2i", 0.2126, 0.0695, 0.146], ["S", "2i", 0.4451, 0.8824, 0.2334], ["Cl", "2i", 0.0604, 0.4585, 0.6637], ["Cl", "2i", 0.0855, 0.7293, 0.6387], ["Cl", "2i", 0.0944, 0.3898, 0.0872], ["Cl", "2i", 0.2061, 0.2182, 0.5673], ["Cl", "2i", 0.2174, 0.2424, 0.8645], ["Cl", "2i", 0.2146, 0.6431, 0.1036], ["Cl", "2i", 0.2295, 0.9284, 0.4818], ["Cl", "2i", 0.4719, 0.191, 0.3473], ["Cl", "2i", 0.4856, 0.7389, 0.9123]], "relaxed_in": "r²SCAN+rVV10", "starting_structure": "a measured one from the Crystallography Open Database"}, "values": {"mean_charges_e": {"C": 0.12, "H": 0.06, "N": -0.74, "S": 0.28, "Cl": -0.17}, "charges_of_unlike_sites_e": {"C1": 0.48, "C2": 0.0, "C3": 0.14, "C4": 0.14, "C5": 0.15, "C6": 0.33, "C7": 0.15, "C8": 0.07, "C9": 0.16, "C10": 0.15, "C11": 0.14, "C12": 0.0, "C13": 0.13, "C14": -0.08, "C15": 0.13, "C16": 0.05, "C17": 0.05, "C18": 0.03, "C19": 0.04}, "mean_basin_volumes_Å3": {"C": 9.2, "H": 6.5, "N": 14.3, "S": 25.7, "Cl": 27.1}}, "ground_state": {"method": "r²SCAN+rVV10", "program": "our DFT code", "energy_above_hull_meV_per_atom": 239, "magnetic_order": "none"}, "notes_on_the_results": {"notes": ["The remaining notes are on the crystal's structure and ground state.", "In our tests on crystals of molecules, so narrow a gap in r²SCAN+rVV10 was typically 25 to 40% narrower than HSE06's, which may itself be too narrow."]}, "run_times": {"this_property": ["Our DFT code, r²SCAN+rVV10 single point with Bader charges (70 atoms, 40 k-points): 79 s on 16 vCPUs (Intel Xeon)."]}}